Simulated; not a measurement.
{"formula": "HfCuBi", "space_group": "Pmma", "property": "plasma frequency and Fermi velocity", "method": {"name": "r²SCAN+rVV10", "program": "The DFT code and BoltzTraP2 26.3.1", "known_error": "In our tests on 28 metals, its plasma frequencies missed the measured ones by 13% in the median and were mostly too high, most of all in the magnets Fe and FeSn, at 1.7 and 2.6 times the measured."}, "notes": ["BoltzTraP2 interpolated the bands from 556 irreducible k-points. The sums over the Fermi surface are at 300 K, without spin–orbit coupling. The plasma frequency is Drude's, unscreened. All electrons are taken to have one mean free path λ, which isn't calculated. Correlations that make electrons heavier are left out.", "These are the figures of the magnetic order that is given, and can change much with that order."], "caution": "The crystal's structure or ground state is in some doubt; see the notes after the results.", "structure": {"cell": {"a": 4.172, "b": 3.222, "c": 10.003}, "sites": [["Hf", "2e", 0.25, 0, 0.1545], ["Cu", "2f", 0.25, 0.5, 0.9367], ["Bi", "2f", 0.25, 0.5, 0.6651]], "relaxed_in": "r²SCAN+rVV10", "starting_structure": "a calculated one from the Alexandria database"}, "values": {"plasma_frequency_eV": 3.76, "rms_fermi_velocity_1e5_m_per_s": 4.92, "resistivity_times_mean_free_path_1e-16_ohm_m2": 20.6, "lowest_plasma_frequency_eV": 1.05, "highest_plasma_frequency_eV": 5.95, "resistivity_times_mean_free_path_along_best_axis_1e-16_ohm_m2": 9.02, "resistivity_times_mean_free_path_along_worst_axis_1e-16_ohm_m2": 140}, "ground_state": {"method": "r²SCAN+rVV10", "program": "dft", "energy_above_hull_meV_per_atom": 41, "magnetic_order": "antiferromagnetic"}, "notes_on_the_results": {"notes": ["The plasma frequency is 5.95 eV along b, 2.44 along a and 1.05 along c, with a root mean square of 3.76. On their own k-mesh, these sums have 0.50 states per eV and atom at the Fermi level.", "The resistivity times λ is 9.02 × 10⁻¹⁶ Ω m² along b, 36.5 along a and 140 along c, with a harmonic mean of 20.6.", "The remaining notes are on the crystal's structure and ground state.", "DFT often gives a metal weak moments that the real one lacks, so this one's may not be real."]}, "run_times": {"this_property": ["r²SCAN+rVV10 single point with band energies, 6 runs (12 atoms, 352 k-points, spin-polarised): from 42 s (bands at 80 k-points) to 78 s (bands at 320 k-points) on 16 vCPUs (AMD EPYC), summing to 6.0 min.", "BoltzTraP2, band interpolation and Boltzmann transport, 3 runs (12 atoms, 18 bands): from 7 s (80 irreducible k-points) to 11 s (556 irreducible k-points) on 4 vCPUs (AMD EPYC), summing to 27 s.", "Together these used 97 vCPU-minutes."]}}